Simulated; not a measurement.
{"formula": "Sc6FeIn2", "space_group": "P-62m", "property": "plasma frequency and Fermi velocity", "method": {"name": "r²SCAN", "program": "The DFT code and BoltzTraP2 26.3.1", "known_error": "In our tests on 28 metals, its plasma frequencies missed the measured ones by 13% in the median and were mostly too high, most of all in the magnets Fe and FeSn, at 1.7 and 2.6 times the measured."}, "notes": ["BoltzTraP2 interpolated the bands from 266 irreducible k-points. The sums over the Fermi surface are at 300 K, without spin–orbit coupling. The plasma frequency is Drude's, unscreened. All electrons are taken to have one mean free path λ, which isn't calculated. Correlations that make electrons heavier are left out.", "These are the figures of the magnetic order that is given, and can change much with that order.", "The remaining notes are on the crystal's structure and ground state.", "r²SCAN puts the magnetic metals Cr, Fe and Co too low in energy beside many of their compounds, so one that has been made can seem unstable, most of all where that element is among its competing phases.", "r²SCAN can give a metal moments that are too large, or that the real one lacks, and can choose the wrong order."], "structure": {"cell": {"a": 8.062, "c": 3.591}, "sites": [["Sc", "3f", 0.3904, 0, 0], ["Sc", "3g", 0.7616, 0, 0.5], ["Fe", "1a", 0, 0, 0], ["In", "2d", "1/3", "2/3", 0.5]], "relaxed_in": "r²SCAN", "starting_structure": "a calculated one from the Alexandria database"}, "values": {"plasma_frequency_eV": 2.54, "rms_fermi_velocity_1e5_m_per_s": 3.19, "resistivity_times_mean_free_path_1e-16_ohm_m2": 27.4, "lowest_plasma_frequency_eV": 1.33, "highest_plasma_frequency_eV": 3.97, "resistivity_times_mean_free_path_along_best_axis_1e-16_ohm_m2": 12.4, "resistivity_times_mean_free_path_along_worst_axis_1e-16_ohm_m2": 69.6, "spin_polarisation_of_current_percent": -6}, "ground_state": {"method": "r²SCAN", "program": "dft", "energy_above_hull_meV_per_atom": 60, "magnetic_order": "ferrimagnetic"}, "notes_on_the_results": {"notes": ["The plasma frequency is 1.33 eV in the ab plane and 3.97 along c, with a root mean square of 2.54.", "The resistivity times λ is 69.6 × 10⁻¹⁶ Ω m² in the ab plane and 12.4 along c, with a harmonic mean of 27.4.", "The mean plasma frequency is 1.74 eV for the majority spin and 1.85 eV for the minority spin, which add in squares. In these sums the two spins have 0.40 and 0.15 states per eV and atom, with root-mean-square velocities of 2.56 and 4.46 × 10⁵ m/s. With one relaxation time, the current's spin polarisation is 6%, in favour of the minority spin."]}, "run_times": {"this_property": ["r²SCAN single point with band energies, 5 runs (9 atoms, 504 k-points, spin-polarised): from 23 s (bands at 49 k-points) to 55 s (bands at 320 k-points) on 16 vCPUs (AMD EPYC), summing to 3.3 min.", "BoltzTraP2, band interpolation and Boltzmann transport, 3 runs (9 atoms): from 3 s (15 bands, 49 irreducible k-points) to 5 s (16 bands, 266 irreducible k-points) on 4 vCPUs (AMD EPYC), summing to 12 s.", "Together these used 54 vCPU-minutes."]}}